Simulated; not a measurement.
{"formula": "KTaO3", "space_group": "Pm-3m", "property": "the elastic constants, and the bulk, shear and Young's moduli, in a hybrid", "method": {"name": "small strains in a hybrid, starting from the crystal as relaxed in HSEsol", "program": "dft", "run_in": "HSEsol", "as_run": ["The DFT code strained the relaxed crystal in HSEsol. Its stresses are corrected for a coarse k-mesh by runs of r²SCAN."], "in_general": "The crystal is strained slightly along each independent direction, in the hybrid that relaxed it and its own magnetic order. Each cell's atoms are relaxed on a coarse k-mesh, and r²SCAN's change of stress on a fine one corrects for that, except in a magnetic or correlated insulator, or where a strain nearly closes r²SCAN's gap. The moduli are Hill's means at 0 K. The DFT code relaxes the crystal and each strained cell's atoms, and gives the stresses. Our own scripts combine them and fit the constants."}, "notes": ["The DFT code strained the relaxed crystal in HSEsol. Its stresses are corrected for a coarse k-mesh by runs of r²SCAN."], "structure": {"cell": {"a": 3.961}, "sites": [["K", "1a", 0, 0, 0], ["Ta", "1b", 0.5, 0.5, 0.5], ["O", "3c", 0, 0.5, 0.5]], "relaxed_in": "HSEsol", "starting_structure": "a measured one from the Crystallography Open Database"}, "values": {"bulk_modulus_in_GPa": 223, "shear_modulus_in_GPa": 141, "Young's_modulus_in_GPa": 350}, "notes_on_the_results": {"notes": ["Elastic constants in GPa (atoms relaxed under strains of about 1%): C₁₁ = 494, C₁₂ = 86.9, C₄₄ = 110.", "A polycrystal, by Hill's mean: bulk modulus 223 GPa, shear modulus 141 GPa, Young's modulus 350 GPa, Poisson's ratio 0.24.", "Held at the hybrid's lattice and not its own, and with its atoms relaxed, r²SCAN gives a bulk modulus of 231 GPa and a shear modulus of 142 GPa."]}, "run_times": {"this_calculation": ["r²SCAN relaxation in a fixed cell for the elastic constants, 3 runs (5 atoms, 250 k-points, 1 step): 3 to 5 s each on 4 vCPUs (AMD EPYC), summing to 13 s.", "HSEsol relaxation in a fixed cell for the elastic constants, 2 runs (5 atoms, 5×5×5 k-mesh, 1 step): 7 to 8 s each on 16 vCPUs (AMD EPYC).", "r²SCAN single point for the elastic constants, 4 runs (5 atoms): from 2 s (5×5×5 k-mesh) to 3 s (250 k-points) on 4 vCPUs (AMD EPYC), summing to 9 s.", "Together these used 5.5 vCPU-minutes."]}}